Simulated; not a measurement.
{"formula": "Ag5Au2Ge", "space_group": "Pbam", "property": "electric field gradients and quadrupole couplings", "method": {"name": "r²SCAN", "program": "dft", "known_error": "These runs use's own PAW data, which differ from the ground state's."}, "notes": ["The gradients are for atoms at rest. Vzz is the tensor's principal value of largest size. A coupling is the size of eQVzz/h, for the isotope's tabulated quadrupole moment Q (Stone, IAEA, INDC(NDS)-0833, 2021). A site's number counts its element's sites in the structure's order.", "Spin–orbit coupling is left out, which can move the gradients at and beside Au. In our tests it moved some heavy elements' by next to nothing, and Bi's in Bi₂Se₃ by over half."], "caution": "Some of these results are doubtful; see the notes after them.", "values": {"sites": {"Ag1": {"Vzz_1e21_V_per_m2": 3.02, "asymmetry": 0.5}, "Ag2": {"Vzz_1e21_V_per_m2": 2.28, "asymmetry": 0.96}, "Ag3": {"Vzz_1e21_V_per_m2": 2.83, "asymmetry": 0.54}, "Au": {"Vzz_1e21_V_per_m2": -4.68, "asymmetry": 0.24, "Vzz_axis": "at 87° to its shortest bond (to Ge)", "isotope": "197Au", "quadrupole_coupling_size_MHz": 61.9, "highest_NQR_line_MHz": 31.3}, "Ge": {"Vzz_1e21_V_per_m2": -0.84, "asymmetry": 0.11, "isotope": "73Ge", "quadrupole_coupling_size_MHz": 4.0, "highest_NQR_line_MHz": 0.667}}}, "structure": {"cell": {"a": 5.811, "b": 11.662, "c": 4.1}, "sites": [["Ag", "2a", 0, 0, 0], ["Ag", "4g", 0.0275, 0.2512, 0], ["Ag", "4h", 0.2261, 0.8708, 0.5], ["Au", "4h", 0.2286, 0.6206, 0.5], ["Ge", "2c", 0, 0.5, 0]], "relaxed_in": "r²SCAN", "starting_structure": "a calculated one from the Alexandria database"}, "ground_state": {"method": "r²SCAN", "program": "dft", "energy_above_hull_meV_per_atom": 78, "magnetic_order": "none"}, "notes_on_the_results": {"notes": ["By Löwdin's projections in the DFT code, Au's d orbitals hold 9.75 electrons, and dxy + dx²−y² − (dxz + dyz)/2 − dz² is −0.03, with z along the axis of Vzz. These counts move charge from anions to cations, so they compare only between sites with like neighbours, and to about 0.03 electron. A positive imbalance makes Vzz more positive, but uneven p orbitals, which aren't counted, often outweigh it.", "The gradient at Au is less sure than the known error says. Those of linear gold(I) were 11 to 38% too small, and those of square-planar gold(III) up to 1.9 mm/s off, most of all where the measured one is near zero.", "At Ag1, Ag2, Ag3 and Ge, a coarser mesh of k-points may change the gradient by up to a quarter, or by 0.04 × 10²¹ V/m² where it is small.", "Where the asymmetry is near 1, Vzz's sign and axis say little."]}, "run_times": {"this_property": ["r²SCAN single point with electric field gradients (16 atoms, 704 k-points): 5.4 min on 4 vCPUs (Intel Xeon).", "r²SCAN single point with electric field gradients on a coarser k-mesh as a check (16 atoms, 324 k-points): 1.9 min on 4 vCPUs (Intel Xeon).", "r²SCAN single point (16 atoms, 324 k-points): 66 s on 16 vCPUs (Intel Xeon).", "Together these used 47 vCPU-minutes."]}}